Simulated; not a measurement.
{"formula": "MgAs4", "space_group": "P2_1/c", "property": "electric field gradients and quadrupole couplings", "method": {"name": "r²SCAN", "program": "dft", "known_error": "In our tests on 74 crystals, 83 quadrupole couplings of various elements lay typically 10% from the measured ones, and within 25% four times in five, though small ones can be far off."}, "notes": ["The gradients are for atoms at rest. Vzz is the tensor's principal value of largest size. A coupling is the size of eQVzz/h, for the isotope's tabulated quadrupole moment Q (Stone, IAEA, INDC(NDS)-0833, 2021). A site's number counts its element's sites in the structure's order."], "caution": "The crystal's structure or ground state is in some doubt; see the notes after the results.", "values": {"sites": {"Mg": {"Vzz_1e21_V_per_m2": 1.9, "asymmetry": 0.18, "isotope": "25Mg", "quadrupole_coupling_size_MHz": 9.15, "highest_NQR_line_MHz": 2.73}, "As1": {"Vzz_1e21_V_per_m2": -29.7, "asymmetry": 0.47, "Vzz_axis": "at 86° to its shortest bond (to As)", "isotope": "75As", "quadrupole_coupling_size_MHz": 223, "highest_NQR_line_MHz": 116}, "As2": {"Vzz_1e21_V_per_m2": -15.8, "asymmetry": 0.15, "Vzz_axis": "at 61° to its shortest bond (to As)", "isotope": "75As", "quadrupole_coupling_size_MHz": 119, "highest_NQR_line_MHz": 59.5}}}, "structure": {"cell": {"a": 5.38, "b": 5.475, "c": 8.054, "beta": 98.64}, "sites": [["Mg", "2a", 0, 0, 0], ["As", "4e", 0.2295, 0.2077, 0.7518], ["As", "4e", 0.3886, 0.622, 0.0951]], "relaxed_in": "r²SCAN", "starting_structure": "a calculated one from the Alexandria database"}, "ground_state": {"method": "r²SCAN", "program": "dft", "energy_above_hull_meV_per_atom": 0, "magnetic_order": "none"}, "notes_on_the_results": {"notes": ["By Löwdin's projections, As1's p orbital along the axis of Vzz holds 1.68 electrons, and the two across it 1.05 each on average; As2's p orbital along the axis of Vzz holds 1.36 electrons, and the two across it 0.98 each on average. These counts move charge from anions to cations, so they compare only between sites with like neighbours, and to about 0.03 electron. In our tests such counts followed large changes of a gradient, but not always those of about 10%.", "The remaining notes are on the crystal's structure and ground state.", "In r²SCAN, a gap as narrow as this crystal's is often half the real one, or less."]}, "run_times": {"this_property": ["r²SCAN single point with electric field gradients (10 atoms, 168 k-points): 20 s on 4 vCPUs (AMD EPYC).", "r²SCAN single point (10 atoms, 168 k-points): 25 s on 4 vCPUs (AMD EPYC).", "Together these used 3.0 vCPU-minutes."]}}